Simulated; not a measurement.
{"formula": "ScZr2Zn9", "space_group": "R-3m", "property": "plasma frequency and Fermi velocity", "method": {"name": "r²SCAN", "program": "The DFT code and BoltzTraP2 26.3.1", "known_error": "In our tests on 28 metals, its plasma frequencies missed the measured ones by 13% in the median and were mostly too high, most of all in the magnets Fe and FeSn, at 1.7 and 2.6 times the measured."}, "notes": ["BoltzTraP2 interpolated the bands from 290 irreducible k-points. The sums over the Fermi surface are at 300 K, without spin–orbit coupling. The plasma frequency is Drude's, unscreened. All electrons are taken to have one mean free path λ, which isn't calculated. Correlations that make electrons heavier are left out.", "These are the figures of the magnetic order that is given, and can change much with that order.", "The remaining notes are on the crystal's structure and ground state.", "r²SCAN can give a metal moments that are too large, or that the real one lacks, and can choose the wrong order."], "values": {"plasma_frequency_eV": 3.88, "rms_fermi_velocity_1e5_m_per_s": 4.7, "resistivity_times_mean_free_path_1e-16_ohm_m2": 16.6, "lowest_plasma_frequency_eV": 3.83, "highest_plasma_frequency_eV": 3.9, "resistivity_times_mean_free_path_along_best_axis_1e-16_ohm_m2": 16.2, "resistivity_times_mean_free_path_along_worst_axis_1e-16_ohm_m2": 17.5, "spin_polarisation_of_current_percent": -8}, "structure": {"cell": {"a": 5.192, "c": 24.784}, "sites": [["Sc", "3a", 0, 0, 0], ["Zr", "6c", 0, 0, 0.144], ["Zn", "3b", 0, 0, 0.5], ["Zn", "6c", 0, 0, 0.3349], ["Zn", "18h", 0.1635, 0.8365, 0.2495]], "relaxed_in": "r²SCAN", "starting_structure": "a calculated one from the Alexandria database"}, "ground_state": {"method": "r²SCAN", "program": "dft", "energy_above_hull_meV_per_atom": 11, "magnetic_order": "ferromagnetic"}, "notes_on_the_results": {"notes": ["The plasma frequency is 3.90 eV in the ab plane and 3.83 along c, with a root mean square of 3.88.", "The resistivity times λ is 16.2 × 10⁻¹⁶ Ω m² in the ab plane and 17.5 along c, with a harmonic mean of 16.6.", "The mean plasma frequency is 2.63 eV for the majority spin and 2.85 eV for the minority spin, which add in squares. In these sums the two spins have 0.16 and 0.26 states per eV and atom, with root-mean-square velocities of 5.11 and 4.42 × 10⁵ m/s. With one relaxation time, the current's spin polarisation is 8%, in favour of the minority spin."]}, "run_times": {"this_property": ["r²SCAN single point with band energies, 5 runs (12 atoms, 784 k-points, spin-polarised): from 25 s (bands at 132 k-points) to 51 s (bands at 320 k-points) on 16 vCPUs (AMD EPYC), summing to 3.1 min.", "BoltzTraP2, band interpolation and Boltzmann transport, 3 runs (12 atoms, 12 bands): from 7 s (48 irreducible k-points) to 9 s (290 irreducible k-points) on 4 vCPUs (AMD EPYC), summing to 23 s.", "Together these used 52 vCPU-minutes."]}}